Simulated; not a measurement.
{"material": "amorphous Hf₅₀Si₂₃Lu₁₄Al₁₃ oxide", "family": "amorphous high-κ oxides", "design": {"base": "Hf", "second": "Lu", "second_percent": 14, "third": "Si", "third_percent": 23, "fourth": "Al", "fourth_percent": 13, "nitrogen": 0}, "nominal_atomic_percent": {"Al": 4.54, "Hf": 17.45, "Lu": 4.89, "O": 65.1, "Si": 8.03}, "method": "One cell of this glass, which learned potentials quenched from the melt and DFT then relaxed. One cell's values scatter about the glass's. Springs kept the hot anions from pairing. So fast a quench leaves more disorder than a real glass has, and the composition may really crystallise or unmix. VASP then calculated the cells in r²SCAN+rVV10 at one k-point, without spin. A cell counts as relaxed if no force is over 0.15 eV/Å. A learned potential proposes how the ions follow a strain or a field, and directions in which it slides are pinned. That can leave one cell's modulus a fifth too high. The moduli are Voigt's averages, an upper bound. Neighbours are counted within 1.32 times the cation's usual distance to its three nearest anions, and their means are over the cations. The mean bond length averages each kind of bond's median. The formation energy is from the elements' crystals and molecules, whose runs had their own cutoff and k-meshes, with no correction. The electrons' responses are plain r²SCAN's. The spectrum is of independent electrons on a finer mesh, with the empty bands raised by HSE06's shift. Tauc's line is fitted where α is 30,000 to 200,000 per cm, and no gap is given where it ends well below the cells' lowest transitions. The index is at 633 nm, from ε∞ in a finite field, with that spectrum's dispersion.", "check_against_measurements": {"summary": "Against measurements on dense films and bulk glasses of oxides and oxynitrides, this method's mean error, and its root-mean-square error in a change, were: density 1% low and 5% (45 cases); Young's modulus 18% low and 21% (29 cases); index 1% high and 3% (34 cases); dielectric constant κ 3% low and 37% (76 cases); Tauc gap 13% low and 23% (31 cases, and 1 with no value). Over amorphous materials of all sorts, they were 1% high and 2% for 50 bond lengths, and 1% high and 13% for 53 coordination numbers. No formation energy or thermal conductivity was compared.", "properties": {"density": {"bar": "met", "least_change_taken_as_resolved": "12%"}, "Young's modulus": {"bar": "missed, with an error in a change of 21% (23% among films), against a bar of 11% and 64% for predicting no change", "least_change_taken_as_resolved": "26%"}, "refractive index": {"bar": "missed, with an error in a change of 4.1% among films, against a bar of 3.5% and 19% for predicting no change", "least_change_taken_as_resolved": "7%"}, "dielectric constant κ": {"bar": "missed, with an error in a change of 37% (45% among films), against a bar of 15% and 90% for predicting no change", "least_change_taken_as_resolved": "57%"}, "Tauc gap": {"bar": "missed, with an error in a change of 23%, against a bar of 9% and 39% for predicting no change", "least_change_taken_as_resolved": "26%"}, "mean bond length": {"bar": "missed, with an error in a change of 2.7% among films, against a bar of 2% and 22% for predicting no change", "least_change_taken_as_resolved": "4%"}, "mean coordination number": {"bar": "missed, with an error in a change of 13% (15% among films), against a bar of 10% and 69% for predicting no change", "least_change_taken_as_resolved": "17%"}}}, "atoms_in_the_cell": {"Al": 4, "Hf": 17, "Lu": 6, "O": 65, "Si": 8}, "density_g_per_cm3": 6.849, "youngs_modulus_gpa": 101.303, "mean_coordination": 5.343, "mean_bond_length_angstrom": 2.012, "formation_energy_ev_per_atom": -3.479, "static_dielectric_constant": 10.826, "refractive_index": 1.852, "tauc_gap_ev": 5.925, "bulk_modulus_gpa": 75.546, "shear_modulus_gpa": 39.68, "electronic_dielectric_constant": 3.353, "hse06_gap_between_levels_at_gamma_ev": 5.735, "failures": [], "structure_from_the_learned_potential": {"cubic_cell_side_angstrom": 11.009, "positions_angstrom": {"Al": [[9.153, 0.349, 0.202], [0.451, 9.121, 0.703], [8.235, 9.106, 1.213], [0.101, 4.724, 3.106]], "Hf": [[5.221, 7.974, 3.647], [1.56, 9.723, 6.107], [2.078, 0.785, 10.505], [7.244, 2.738, 1.373], [4.442, 4.786, 10.774], [3.659, 1.671, 5.182], [3.275, 10.277, 2.478], [9.428, 4.015, 7.116], [9.727, 2.126, 4.742], [1.968, 7.507, 3.645], [10.197, 6.937, 9.164], [1.404, 6.097, 0.438], [6.811, 1.136, 6.294], [0.601, 1.155, 2.504], [5.304, 9.381, 7.041], [4.353, 2.57, 8.58], [7.143, 0.253, 9.347]], "Lu": [[3.217, 4.978, 5.374], [1.309, 1.732, 7.512], [3.516, 3.005, 1.99], [6.142, 5.798, 8.291], [10.727, 3.327, 10.881], [3.046, 7.456, 8.55]], "O": [[10.399, 5.919, 7.16], [2.061, 0.63, 5.815], [2.928, 6.134, 10.166], [1.085, 7.69, 1.861], [5.858, 2.842, 5.565], [9.636, 8.835, 8.788], [10.553, 0.492, 4.07], [3.206, 9.149, 6.939], [1.358, 5.574, 3.997], [3.638, 3.372, 4.072], [5.376, 10.266, 9.361], [8.383, 5.901, 9.243], [3.101, 4.949, 1.305], [2.819, 1.093, 3.267], [0.871, 7.774, 8.006], [5.161, 7.686, 8.095], [5.525, 3.657, 1.354], [5.137, 10.219, 3.413], [7.461, 4.621, 6.881], [0.213, 7.689, 10.68], [9.854, 9.795, 1.102], [5.734, 6.339, 10.574], [9.379, 0.308, 9.371], [10.148, 1.483, 1.126], [0.776, 7.778, 5.467], [3.56, 8.321, 2.471], [0.218, 5.29, 9.928], [6.586, 1.027, 2.184], [3.048, 0.973, 8.754], [6.995, 5.016, 4.287], [5.444, 8.737, 0.506], [7.422, 9.443, 2.728], [7.683, 10.262, 0.014], [5.916, 8.484, 5.448], [8.621, 4.136, 0.464], [10.914, 2.817, 6.387], [6.594, 4.081, 9.751], [3.861, 2.768, 10.509], [2.059, 9.542, 4.132], [9.398, 4.274, 5.07], [3.18, 2.844, 6.795], [3.152, 8.987, 10.016], [9.489, 5.51, 2.945], [8.337, 3.054, 3.179], [1.444, 10.479, 1.47], [0.615, 10.27, 10.106], [0.273, 10.649, 7.513], [5.173, 5.324, 6.203], [2.1, 5.882, 6.911], [0.478, 4.622, 1.407], [4.905, 0.331, 6.063], [5.971, 6.834, 2.235], [7.856, 7.556, 0.596], [6.162, 1.752, 8.288], [0.801, 2.025, 9.56], [3.905, 10.88, 0.561], [7.119, 10.452, 7.435], [9.224, 3.493, 9.065], [4.391, 4.6, 8.678], [0.176, 2.949, 3.476], [1.75, 2.107, 1.031], [3.733, 6.852, 4.445], [8.534, 2.149, 6.428], [7.426, 0.406, 4.537], [7.782, 1.654, 10.795]], "Si": [[4.487, 9.649, 10.583], [8.145, 4.403, 9.943], [0.762, 6.736, 6.743], [10.485, 10.198, 8.883], [6.269, 7.324, 0.717], [6.699, 10.807, 3.214], [8.482, 4.611, 3.769], [6.357, 4.398, 5.672]]}}, "structure_relaxed_by_dft": {"cubic_cell_side_angstrom": 10.978, "positions_angstrom": {"Al": [[9.107, 0.359, 0.214], [0.418, 9.068, 0.721], [8.225, 9.085, 1.24], [0.119, 4.683, 3.103]], "Hf": [[5.231, 7.944, 3.633], [1.533, 9.734, 6.053], [2.059, 0.631, 10.447], [7.22, 2.742, 1.382], [4.411, 4.856, 10.78], [3.69, 1.697, 5.157], [3.28, 10.245, 2.481], [9.417, 3.995, 7.088], [9.695, 2.088, 4.721], [1.976, 7.482, 3.647], [10.121, 6.899, 9.147], [1.365, 6.074, 0.449], [6.816, 1.119, 6.287], [0.612, 1.126, 2.49], [5.277, 9.378, 7.019], [4.391, 2.65, 8.6], [7.129, 0.242, 9.322]], "Lu": [[3.187, 4.954, 5.375], [1.354, 1.741, 7.495], [3.525, 2.943, 1.925], [6.12, 5.809, 8.244], [10.713, 3.276, 10.818], [3.012, 7.488, 8.528]], "O": [[10.357, 5.905, 7.133], [2.095, 0.646, 5.798], [2.969, 6.316, 10.268], [1.095, 7.667, 1.856], [5.86, 2.81, 5.512], [9.538, 8.784, 8.718], [10.564, 0.455, 4.077], [3.175, 9.155, 6.907], [1.36, 5.544, 4.009], [3.66, 3.372, 4.033], [5.366, 10.238, 9.32], [8.337, 5.824, 9.179], [3.031, 4.909, 1.309], [2.803, 1.09, 3.257], [0.826, 7.771, 8.025], [5.126, 7.698, 8.1], [5.535, 3.715, 1.369], [5.122, 10.186, 3.434], [7.455, 4.581, 6.841], [0.088, 7.63, 10.708], [9.826, 9.802, 1.152], [5.807, 6.294, 10.517], [9.324, 0.285, 9.347], [10.09, 1.493, 1.143], [0.768, 7.775, 5.456], [3.567, 8.287, 2.468], [0.263, 5.264, 9.862], [6.542, 1.034, 2.203], [3.1, 1.037, 8.763], [6.986, 5.016, 4.259], [5.388, 8.673, 0.467], [7.376, 9.384, 2.742], [7.643, 10.234, 0.052], [5.9, 8.455, 5.443], [8.562, 4.114, 0.436], [10.905, 2.808, 6.37], [6.525, 4.007, 9.636], [3.928, 2.842, 10.514], [2.049, 9.519, 4.096], [9.393, 4.238, 5.045], [3.213, 2.882, 6.771], [3.065, 9.165, 9.973], [9.492, 5.51, 2.944], [8.324, 3.044, 3.163], [1.459, 10.409, 1.438], [0.547, 10.158, 10.074], [0.254, 10.62, 7.484], [5.165, 5.291, 6.184], [2.106, 5.932, 6.928], [0.456, 4.574, 1.401], [4.915, 0.318, 6.011], [5.956, 6.796, 2.203], [7.867, 7.548, 0.58], [6.145, 1.726, 8.244], [0.758, 1.883, 9.528], [3.957, 10.904, 0.597], [7.112, 10.405, 7.408], [9.199, 3.426, 9.03], [4.299, 4.694, 8.687], [0.192, 2.91, 3.463], [1.747, 2.022, 0.967], [3.732, 6.843, 4.454], [8.53, 2.132, 6.412], [7.461, 0.402, 4.521], [7.729, 1.653, 10.762]], "Si": [[4.475, 9.67, 10.559], [8.081, 4.319, 9.874], [0.737, 6.748, 6.743], [10.412, 10.138, 8.833], [6.281, 7.301, 0.695], [6.682, 10.773, 3.225], [8.475, 4.605, 3.752], [6.35, 4.371, 5.633]]}}, "run_times": ["melt and quench on the learned potential PET-MAD-S 1.6 (with VASP's single points, to correct its pressure), 6 runs (98 to 103 atoms): 5,618 to 10,537 s each on 4 vCPUs (AMD EPYC).", "r²SCAN+rVV10 relaxation in VASP, 6 runs (98 to 103 atoms): 883 to 6,948 s each on 16 vCPUs (AMD EPYC, Intel Xeon).", "r²SCAN response to a field in VASP, 4 runs (98 to 103 atoms): 1,069 to 4,634 s each on 16 vCPUs (AMD EPYC, Intel Xeon).", "r²SCAN+rVV10 force constants in VASP, 4 runs (98 to 103 atoms): 605 to 998 s each on 16 vCPUs (AMD EPYC, Intel Xeon).", "r²SCAN+rVV10 elastic constants in VASP, 6 runs (98 to 103 atoms): 1,224 to 2,255 s each on 16 vCPUs (AMD EPYC, Intel Xeon).", "HSE06 levels in VASP, 4 runs (98 to 103 atoms): 225 to 374 s each on 16 vCPUs (AMD EPYC, Intel Xeon).", "r²SCAN optical spectrum in VASP, 4 runs (98 to 103 atoms): 676 to 1,318 s each on 16 vCPUs (AMD EPYC, Intel Xeon)."]}